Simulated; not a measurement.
{"material": "amorphous Sr₀.₈Al₀.₂O₁.₁ on GaN", "family": "amorphous insulators on GaN and silicon carbide", "design": {"channel": "GaN", "host": "Sr", "guest": "Al", "share": 0.2, "nitrogen": 0}, "what": "one cell of amorphous Sr₀.₈Al₀.₂O₁.₁", "formula": "Al10Sr40O55", "method": "Quenched from the melt with the learned potential PET-MAD, which also gave the vibrations, and relaxed with its cell in r²SCAN (our DFT code). The gap with vibrations is from one snapshot, so its difference from the gap at rest is noisy. A gap is at Γ. It passes over one filled level for every 20 anions, and up to as many empty ones that are spread over fewer than ten atoms. Our DFT code is version 0.2.0, and VASP is version 6.6.1, in our patched build r10. PET-MAD gives forces in two ways, as the gradient of its energy and by a quicker direct prediction, which needn't agree with it. This cell was quenched with the gradient, and the glasses in the method's own check against measurements with the direct forces. The optical permittivity is from r²SCAN in VASP.", "check_against_measurements": {"summary": "Barriers for holes were compared with 18 photoemission values from three groups, mostly of simple oxides on GaN. A change of insulator within one group's values was 0.63 eV off, against 1.03 eV for predicting no change, but among the metal oxides alone it was hardly better than predicting no change. Barriers for electrons failed the same check (1.6 eV off, no better than no change), and oxynitrides, the interface's own dipole and the other properties are unchecked.", "properties": {"barrier for holes": {"bar": "missed, with an error in a change of 0.63 eV, where 0.5 was allowed and predicting no change gives 1.03", "least_change_taken_as_resolved": "0.65 eV"}}, "failed": {"barrier for electrons": "an error in a change of 1.63 eV, against a bar of 0.50 and 1.60 for predicting no change"}}, "known_limit": "Against 12 measured cases on GaN and SiC, ten of this method's conduction edges were within about 0.8 eV, as often high as low. MgO's was about 3 eV too low, and that of an oxide of Al and Ti 1.5 eV too high. So a change in the barrier for electrons between insulators was no better than predicting none.", "caveats": ["By our own rule, a cell is partly crystallised if its cations' strongest Bragg peak is over half a perfect crystal's. Glassy ones have 0.15 to 0.4 of it, and some lie between.", "The hybrid's gaps of these glasses can miss those of real films by about 2 eV either way. Silica's is 9.9 eV against a measured 8.9 (Afanas'ev and Stesmans, 2000), and MgO's barriers on GaN are 2.3 eV for holes and 0.1 for electrons, against a measured 1.2 and 2.8 (Supardan and colleagues, 2019)."], "quench_ps": 14.1, "partly_crystallised": false, "density_g_cm3": 4.202, "optical_permittivity_zz": 3.156, "gap_ev": {"r2scan": 3.192, "hse06": 4.147, "dielectric_dependent_pbe0": 5.452, "dielectric_dependent_pbe0_with_vibrations": 5.21}, "cations": {"Al": {"anions_around": 4.0, "median_bond_angstrom": 1.78}, "Sr": {"anions_around": 5.525, "median_bond_angstrom": 2.529}}, "largest_force_left_ev_angstrom": 0.031, "structure_from_learned_potential": {"lattice_angstrom": [[12.276, 0.0, 0.0], [0.0, 12.276, 0.0], [0.0, 0.0, 12.276]], "sites_fractional": [["O", 0.0716, 0.8394, 0.6539], ["Al", 0.5027, 0.7039, 0.9895], ["Sr", 0.0317, 0.2087, 0.0337], ["Sr", 0.0415, 0.4801, 0.9808], ["Al", 0.5482, 0.9641, 0.3758], ["O", 0.2871, 0.7809, 0.6595], ["O", 0.6679, 0.2172, 0.9299], ["Al", 0.2909, 0.3122, 0.49], ["Sr", 0.4889, 0.7445, 0.3096], ["O", 0.0443, 0.5453, 0.5849], ["Sr", 0.7127, 0.7462, 0.4879], ["O", 0.5938, 0.4058, 0.0286], ["Sr", 0.6134, 0.2765, 0.4029], ["Sr", 0.5027, 0.4323, 0.1987], ["O", 0.4771, 0.7721, 0.1149], ["O", 0.2306, 0.9682, 0.5338], ["Sr", 0.3223, 0.651, 0.8023], ["O", 0.808, 0.2589, 0.6623], ["O", 0.7816, 0.0235, 0.7703], ["Sr", 0.8441, 0.4615, 0.6155], ["O", 0.3255, 0.3812, 0.155], ["Sr", 0.777, 0.0495, 0.3327], ["Sr", 0.1102, 0.4059, 0.737], ["O", 0.1928, 0.0757, 0.2029], ["O", 0.545, 0.234, 0.2306], ["O", 0.1992, 0.0002, 0.7638], ["O", 0.0656, 0.7985, 0.3804], ["Sr", 0.0294, 0.7722, 0.0275], ["O", 0.633, 0.9198, 0.27], ["O", 0.7412, 0.5419, 0.4778], ["O", 0.6585, 0.9478, 0.9976], ["Sr", 0.7265, 0.8236, 0.852], ["Sr", 0.0077, 0.6671, 0.7469], ["Sr", 0.5052, 0.9665, 0.1207], ["O", 0.637, 0.4082, 0.7953], ["Sr", 0.6797, 0.9935, 0.6011], ["O", 0.1644, 0.3111, 0.9106], ["O", 0.814, 0.2254, 0.4283], ["Sr", 0.1305, 0.1354, 0.5626], ["O", 0.4495, 0.2925, 0.8621], ["Sr", 0.2255, 0.9786, 0.0178], ["Sr", 0.4787, 0.3559, 0.6786], ["O", 0.4368, 0.5436, 0.677], ["O", 0.2782, 0.2563, 0.625], ["O", 0.9269, 0.1757, 0.8515], ["O", 0.5404, 0.8579, 0.4746], ["Sr", 0.7016, 0.254, 0.1209], ["Al", 0.1367, 0.1645, 0.3023], ["O", 0.9297, 0.4833, 0.7946], ["Sr", 0.8228, 0.048, 0.9831], ["Sr", 0.9866, 0.927, 0.4982], ["Al", 0.6933, 0.5373, 0.3434], ["O", 0.1537, 0.5683, 0.8433], ["O", 0.8796, 0.3799, 0.0569], ["Sr", 0.1689, 0.6975, 0.5039], ["Sr", 0.1724, 0.4425, 0.2541], ["O", 0.9201, 0.7938, 0.8671], ["Sr", 0.2925, 0.1694, 0.8272], ["O", 0.9409, 0.106, 0.6173], ["O", 0.4945, 0.0333, 0.6868], ["Sr", 0.3292, 0.4176, 0.9688], ["Sr", 0.4754, 0.8356, 0.6684], ["O", 0.8565, 0.1258, 0.1625], ["O", 0.6462, 0.6693, 0.9826], ["O", 0.0475, 0.0828, 0.38], ["Sr", 0.2782, 0.6742, 0.1449], ["Al", 0.205, 0.8985, 0.6591], ["O", 0.4861, 0.7625, 0.8571], ["O", 0.2104, 0.4313, 0.4707], ["Al", 0.8912, 0.2253, 0.5452], ["O", 0.8022, 0.9152, 0.471], ["Sr", 0.5988, 0.601, 0.779], ["Sr", 0.2329, 0.9066, 0.3257], ["Al", 0.064, 0.4451, 0.4855], ["Sr", 0.0065, 0.9741, 0.1996], ["Al", 0.8561, 0.1402, 0.7342], ["Sr", 0.5513, 0.0708, 0.873], ["Sr", 0.9022, 0.3312, 0.2776], ["O", 0.0012, 0.3234, 0.5432], ["O", 0.431, 0.3404, 0.4779], ["O", 0.4, 0.6002, 0.9897], ["Sr", 0.7156, 0.7995, 0.1386], ["Sr", 0.3981, 0.0799, 0.5221], ["O", 0.0824, 0.2727, 0.2267], ["O", 0.4183, 0.9819, 0.3176], ["Sr", 0.9621, 0.6672, 0.2801], ["O", 0.5494, 0.5621, 0.3493], ["O", 0.0317, 0.0023, 0.0002], ["O", 0.7088, 0.4148, 0.2659], ["O", 0.3893, 0.0818, 0.0005], ["Al", 0.5815, 0.3326, 0.9065], ["Sr", 0.0036, 0.9622, 0.8046], ["O", 0.3113, 0.6781, 0.3546], ["O", 0.7503, 0.6412, 0.2612], ["O", 0.0926, 0.5907, 0.1315], ["Sr", 0.4045, 0.5441, 0.4803], ["O", 0.2422, 0.2113, 0.3974], ["O", 0.6672, 0.761, 0.6758], ["Sr", 0.7417, 0.5256, 0.0846], ["Sr", 0.3632, 0.1869, 0.1871], ["Sr", 0.8181, 0.3434, 0.8655], ["O", 0.1883, 0.8385, 0.1345], ["O", 0.0078, 0.4795, 0.3614], ["O", 0.5934, 0.083, 0.4425], ["O", 0.9033, 0.8163, 0.1567]]}, "structure_after_r2scan": {"lattice_angstrom": [[12.485, 0.174, -0.098], [0.174, 12.218, 0.025], [-0.098, 0.025, 12.059]], "sites_fractional": [["O", 0.0756, 0.8382, 0.6524], ["Al", 0.5087, 0.694, 0.9905], ["Sr", 0.0335, 0.204, 0.0311], ["Sr", 0.0422, 0.4762, 0.9822], ["Al", 0.5436, 0.9693, 0.3737], ["O", 0.2875, 0.7759, 0.6609], ["O", 0.674, 0.2177, 0.9308], ["Al", 0.2845, 0.3133, 0.492], ["Sr", 0.4908, 0.7433, 0.3126], ["O", 0.0394, 0.5487, 0.5827], ["Sr", 0.7096, 0.7497, 0.4882], ["O", 0.6151, 0.4121, 0.0239], ["Sr", 0.6079, 0.2837, 0.4003], ["Sr", 0.4994, 0.4464, 0.1758], ["O", 0.4826, 0.7635, 0.1165], ["O", 0.2351, 0.9703, 0.5402], ["Sr", 0.3282, 0.6438, 0.802], ["O", 0.8111, 0.2626, 0.6623], ["O", 0.7851, 0.0242, 0.769], ["Sr", 0.8463, 0.4632, 0.6175], ["O", 0.3209, 0.3908, 0.1517], ["Sr", 0.7687, 0.0485, 0.3341], ["Sr", 0.1127, 0.3934, 0.7353], ["O", 0.1904, 0.0755, 0.1996], ["O", 0.54, 0.2473, 0.2237], ["O", 0.1996, 0.9901, 0.7764], ["O", 0.0682, 0.804, 0.3754], ["Sr", 0.0319, 0.7767, 0.0344], ["O", 0.6278, 0.9205, 0.27], ["O", 0.7279, 0.5427, 0.4881], ["O", 0.6579, 0.9485, 0.9964], ["Sr", 0.7344, 0.8208, 0.8551], ["Sr", 0.0197, 0.6612, 0.7503], ["Sr", 0.4988, 0.9582, 0.1144], ["O", 0.6386, 0.4073, 0.7883], ["Sr", 0.6738, 0.9914, 0.6048], ["O", 0.1657, 0.2957, 0.9076], ["O", 0.8098, 0.2232, 0.4267], ["Sr", 0.1285, 0.1354, 0.5622], ["O", 0.4573, 0.2947, 0.8662], ["Sr", 0.2217, 0.9831, 0.0147], ["Sr", 0.4824, 0.3524, 0.6777], ["O", 0.4399, 0.5422, 0.6719], ["O", 0.2692, 0.2588, 0.6289], ["O", 0.9246, 0.1748, 0.8554], ["O", 0.5371, 0.8649, 0.4767], ["Sr", 0.7012, 0.2578, 0.126], ["Al", 0.1376, 0.1649, 0.3009], ["O", 0.936, 0.4835, 0.7999], ["Sr", 0.8189, 0.0512, 0.9844], ["Sr", 0.9846, 0.9289, 0.4983], ["Al", 0.6887, 0.5364, 0.3479], ["O", 0.1692, 0.5481, 0.8458], ["O", 0.8874, 0.3789, 0.0593], ["Sr", 0.1704, 0.6976, 0.5036], ["Sr", 0.167, 0.4438, 0.2532], ["O", 0.9268, 0.7889, 0.8664], ["Sr", 0.3017, 0.1594, 0.8212], ["O", 0.9433, 0.1063, 0.6182], ["O", 0.4876, 0.044, 0.6909], ["Sr", 0.3185, 0.4136, 0.9583], ["Sr", 0.4694, 0.8427, 0.6731], ["O", 0.8554, 0.1251, 0.1675], ["O", 0.6523, 0.6686, 0.9824], ["O", 0.0488, 0.0875, 0.3801], ["Sr", 0.282, 0.6657, 0.1423], ["Al", 0.206, 0.8957, 0.6633], ["O", 0.4821, 0.753, 0.8574], ["O", 0.2029, 0.4331, 0.4697], ["Al", 0.8902, 0.2261, 0.5436], ["O", 0.8018, 0.9142, 0.4745], ["Sr", 0.6002, 0.6018, 0.7712], ["Sr", 0.2364, 0.9035, 0.3214], ["Al", 0.0582, 0.4469, 0.4832], ["Sr", 0.0019, 0.978, 0.2036], ["Al", 0.8565, 0.1409, 0.7344], ["Sr", 0.5527, 0.0801, 0.8771], ["Sr", 0.9044, 0.324, 0.2771], ["O", 0.997, 0.3246, 0.5396], ["O", 0.4224, 0.3349, 0.4801], ["O", 0.4144, 0.5852, 0.9956], ["Sr", 0.7136, 0.8009, 0.1408], ["Sr", 0.395, 0.0854, 0.5168], ["O", 0.084, 0.2749, 0.2235], ["O", 0.4158, 0.9897, 0.3125], ["Sr", 0.9582, 0.671, 0.2845], ["O", 0.5452, 0.5542, 0.3454], ["O", 0.027, 0.9968, 0.0034], ["O", 0.7136, 0.4171, 0.2673], ["O", 0.3876, 0.082, 0.9994], ["Al", 0.5885, 0.3363, 0.9049], ["Sr", 0.003, 0.9596, 0.805], ["O", 0.3129, 0.6833, 0.3527], ["O", 0.7435, 0.6471, 0.2736], ["O", 0.09, 0.5957, 0.1303], ["Sr", 0.4027, 0.5398, 0.4744], ["O", 0.2406, 0.2106, 0.3981], ["O", 0.6621, 0.7727, 0.6784], ["Sr", 0.7526, 0.5275, 0.0915], ["Sr", 0.3624, 0.1917, 0.1879], ["Sr", 0.8191, 0.3463, 0.8686], ["O", 0.1998, 0.8348, 0.1265], ["O", 0.0013, 0.4813, 0.3566], ["O", 0.5901, 0.0871, 0.4407], ["O", 0.8989, 0.8198, 0.1595]]}, "run_times": ["r²SCAN and HSE06 on the channel's crystal in our DFT code (4 atoms): 11 s on 16 vCPUs (Intel Xeon).", "melt and quench of the insulator on the channel with PET-MAD, 10 runs (282 atoms): 695 to 1,873 s each on 16 vCPUs (AMD EPYC, Intel Xeon).", "r²SCAN relaxation of the stack in our DFT code, 10 runs (372 atoms): 544 to 1,100 s each on 16 vCPUs (AMD EPYC, Intel Xeon).", "melt, quench and vibrations of the glass with PET-MAD, on its energy's gradient, 6 runs (105 atoms): 1,636 to 2,085 s each on 4 vCPUs (Intel Xeon).", "r²SCAN relaxation of the glass in our DFT code, 6 runs (105 atoms): 107 to 632 s each on 16 vCPUs (AMD EPYC, Intel Xeon).", "levels of the glass in our DFT code, once with HSE06 and twice with dielectric-dependent PBE0, 6 runs (105 atoms): 233 to 702 s each on 16 vCPUs (AMD EPYC, Intel Xeon)."]}